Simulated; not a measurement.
{"formula": "Ca2AgZn3", "space_group": "Cm", "property": "plasma frequency and Fermi velocity", "method": {"name": "r²SCAN", "program": "The DFT code and BoltzTraP2 26.3.1", "known_error": "In our tests on 28 metals, its plasma frequencies missed the measured ones by 13% in the median and were mostly too high, most of all in the magnets Fe and FeSn, at 1.7 and 2.6 times the measured."}, "notes": ["BoltzTraP2 interpolated the bands from 1214 irreducible k-points. The sums over the Fermi surface are at 300 K, without spin–orbit coupling. The plasma frequency is Drude's, unscreened. All electrons are taken to have one mean free path λ, which isn't calculated. Correlations that make electrons heavier are left out."], "structure": {"cell": {"a": 10.467, "b": 4.581, "c": 7.37, "beta": 133.97}, "sites": [["Ca", "2a", 0, 0, 0], ["Ca", "2a", 0.1047, 0, 0.6069], ["Ag", "2a", 0.3916, 0, 0.5834], ["Zn", "2a", 0.3857, 0, 0.1971], ["Zn", "2a", 0.7094, 0, 0.3984], ["Zn", "2a", 0.7243, 0, 0.0462]], "relaxed_in": "r²SCAN", "starting_structure": "a calculated one from the Materials Project"}, "values": {"plasma_frequency_eV": 4.19, "rms_fermi_velocity_1e5_m_per_s": 5.04, "resistivity_times_mean_free_path_1e-16_ohm_m2": 15.7, "lowest_plasma_frequency_eV": 3.7, "highest_plasma_frequency_eV": 4.83, "resistivity_times_mean_free_path_along_best_axis_1e-16_ohm_m2": 13.5, "resistivity_times_mean_free_path_along_worst_axis_1e-16_ohm_m2": 18.1}, "ground_state": {"method": "r²SCAN", "program": "dft", "energy_above_hull_meV_per_atom": 1, "magnetic_order": "none"}, "notes_on_the_results": {"notes": ["The plasma frequency is 4.83 eV along b, 3.94 at 15° from the normal to the bc plane and 3.70 at 15° from c, with a root mean square of 4.19. On their own k-mesh, these sums have 0.56 states per eV and atom at the Fermi level.", "The resistivity times λ is 13.5 × 10⁻¹⁶ Ω m² along b, 16.0 at 8° from the normal to the bc plane and 18.1 at 8° from c, with a harmonic mean of 15.7."]}, "run_times": {"this_property": ["r²SCAN single point with band energies (6 atoms, 360 k-points, bands at 163 k-points): 36 s on 4 vCPUs (AMD EPYC).", "r²SCAN single point with band energies, 4 runs (6 atoms, 360 k-points): from 16 s (bands at 320 k-points) to 28 s (bands at 1,214 k-points) on 16 vCPUs (AMD EPYC), summing to 86 s.", "BoltzTraP2, band interpolation and Boltzmann transport, 3 runs (6 atoms, 5 bands): from 6 s (163 irreducible k-points) to 12 s (1,214 irreducible k-points) on 4 vCPUs (AMD EPYC), summing to 26 s.", "Together these used 27 vCPU-minutes."]}}